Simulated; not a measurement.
{"formula": "Y2Sc2BiSb", "space_group": "I4mm", "property": "plasma frequency and Fermi velocity", "method": {"name": "r²SCAN+rVV10", "program": "The DFT code and BoltzTraP2 26.3.1", "known_error": "In our tests on 28 metals, its plasma frequencies missed the measured ones by 13% in the median and were mostly too high, most of all in the magnets Fe and FeSn, at 1.7 and 2.6 times the measured."}, "notes": ["BoltzTraP2 interpolated the bands from 157 irreducible k-points. The sums over the Fermi surface are at 300 K, without spin–orbit coupling. The plasma frequency is Drude's, unscreened. All electrons are taken to have one mean free path λ, which isn't calculated. Correlations that make electrons heavier are left out.", "These are the figures of the magnetic order that is given, and can change much with that order.", "The remaining notes are on the crystal's structure and ground state.", "r²SCAN+rVV10 can give a metal moments that are too large, or that the real one lacks, and can choose the wrong order."], "values": {"plasma_frequency_eV": 2.72, "rms_fermi_velocity_1e5_m_per_s": 3.07, "resistivity_times_mean_free_path_1e-16_ohm_m2": 21.8, "lowest_plasma_frequency_eV": 2.06, "highest_plasma_frequency_eV": 2.99, "resistivity_times_mean_free_path_along_best_axis_1e-16_ohm_m2": 17.7, "resistivity_times_mean_free_path_along_worst_axis_1e-16_ohm_m2": 40.5, "spin_polarisation_of_current_percent": 22}, "structure": {"cell": {"a": 4.365, "c": 16.538}, "sites": [["Y", "2a", 0, 0, 0], ["Y", "2a", 0, 0, 0.3532], ["Sc", "4b", 0, 0.5, 0.1725], ["Bi", "2a", 0, 0, 0.8064], ["Sb", "2a", 0, 0, 0.5435]], "relaxed_in": "r²SCAN+rVV10", "starting_structure": "a calculated one from the Open Quantum Materials Database"}, "ground_state": {"method": "r²SCAN+rVV10", "program": "dft", "energy_above_hull_meV_per_atom": 22, "magnetic_order": "ferromagnetic"}, "notes_on_the_results": {"notes": ["The plasma frequency is 2.99 eV in the ab plane and 2.06 along c, with a root mean square of 2.72.", "The resistivity times λ is 17.7 × 10⁻¹⁶ Ω m² in the ab plane and 40.5 along c, with a harmonic mean of 21.8.", "The mean plasma frequency is 2.12 eV for the majority spin and 1.70 eV for the minority spin, which add in squares. In these sums the two spins have 0.39 and 0.40 states per eV and atom, with root-mean-square velocities of 3.41 and 2.70 × 10⁵ m/s. With one relaxation time, the current's spin polarisation is 22%, in favour of the majority spin."]}, "run_times": {"this_property": ["r²SCAN+rVV10 single point with band energies, 3 runs (6 atoms, 512 k-points, spin-polarised): from 14 s (bands at 60 k-points) to 31 s (bands at 320 k-points) on 16 vCPUs (AMD EPYC), summing to 68 s.", "BoltzTraP2, band interpolation and Boltzmann transport, 2 runs (6 atoms, 9 bands): 4 s (157 irreducible k-points) and 5 s (60 irreducible k-points) on 4 vCPUs (AMD EPYC).", "Together these used 19 vCPU-minutes."]}}